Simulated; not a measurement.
{"formula": "PbAs2O6", "space_group": "P-31m", "property": "point defect", "of": {"defect": "Mo on As's site"}, "method": {"name": "r²SCAN supercell at one k-point, searched from several starting structures in PBEsol, corrected for its size, and set against HSE06's band edges", "program": "VASP 6.6.1, with our DFT code for the band edges and the permittivity, our DFT code for the search for higher spins, and pydefect 0.10.1 for the correction"}, "notes": ["Charges from +1 to −1 were calculated, in a supercell of 72 atoms whose images lie 9.8 Å apart. There, at one mean-value k-point, away from Γ, VASP relaxed eight defect structures with PBEsol, and then, with r²SCAN, the best at each charge that the defect held. A relaxation stops, often at its first step in the second functional, once it is predicted to gain under 4 meV more in the first or 8 meV in the second, and that gain is counted. One that runs out of steps may have up to 50 meV left. The size correction (after Kumagai and Oba) uses a static permittivity of 15 to 26 by axis.", "Where Mo has a partly filled d or f shell, its levels are less sure, since r²SCAN misplaces such a shell.", "The remaining notes are on the crystal's structure and ground state.", "The gap in r²SCAN is typically 20 to 30% too narrow, by our tests.", "With spin–orbit coupling a gap in r²SCAN is usually too narrow, so it needn't be nearer the real one than the gap without."], "values": {"host_band_gap_eV": 3.86, "stable_charges": [1, 0, -1], "transition_levels": [{"charges": "+1/0", "above_valence_band_eV": 1.66, "below_conduction_band_eV": 2.2}, {"charges": "0/-1", "above_valence_band_eV": 2.94, "below_conduction_band_eV": 0.92}], "formation_energy_with_fermi_level_at_valence_band_top_eV": {"+1": -0.48, "0": 1.18, "-1": 4.12}, "formation_energy_with_fermi_level_in_mid_gap_eV": 1.18, "growth_for_these_energies": {"favours_the_defect": "most", "chemical_potentials_from_elements_at_0_K_eV": {"Mo": -4.3, "As": -1.17}, "in_equilibrium_with": ["solid As₂O₃ from the Materials Project", "solid Mo₉O₂₆ from the Materials Project", "solid PbMoO₄ from the Materials Project"]}, "unpaired_electrons": {"+1": 0, "0": 1, "-1": 2}, "capture_of_a_carrier": {"charge_before": 1, "captures": "electron", "zero_phonon_line_eV": 2.2, "relaxation_energy_eV": 0.77, "mean_phonon_energy_meV": 66, "huang_rhys_factor": 11.6, "classical_barrier_to_nonradiative_capture_eV": 0.67, "emission_peak_if_radiative_eV": 1.44, "emission_width_at_300_K_eV": 0.57}}, "structure": {"cell": {"a": 4.889, "c": 5.528}, "sites": [["Pb", "1a", 0, 0, 0], ["As", "2d", "1/3", "2/3", 0.5], ["O", "6k", 0.3841, 0, 0.3127]], "relaxed_in": "r²SCAN", "starting_structure": "a calculated one from the Materials Project"}, "ground_state": {"method": "r²SCAN", "program": "our DFT code", "energy_above_hull_meV_per_atom": 0, "magnetic_order": "none"}, "notes_on_the_results": {"notes": ["Aligned by the mean electrostatic potential, HSE06's valence-band top lies 0.49 eV below r²SCAN's, and its conduction-band bottom 0.39 eV above r²SCAN's, whose gap is 2.99 eV with the supercell's settings. These values leave out spin–orbit coupling, which narrows the ground state's gap by 0.17 eV. Unless it is said below, a deep level stays put while those edges move, so its depth changes by that edge's shift.", "At a charge of +1, it has 6 O at 1.92 Å, where As had 6 O at 1.84 Å. At a charge of 0, with one unpaired electron and 89% of the atoms' spin on one Mo, it has 6 O at 1.96 Å, where As had 6 O at 1.84 Å. At a charge of −1, with two unpaired electrons and 84% of the atoms' spin on one Mo, it has 6 O at 1.93 to 2.04 Å, where As had 6 O at 1.84 Å.", "Where a closed shell's last filled and first empty orbitals lay close in energy and were at least partly localised, our DFT code relaxed it in r²SCAN both without spin and as a triplet. For the charge of −1, where they lay 0.86 eV apart, the triplet was then relaxed in VASP too, and there it lies 0.37 eV lower than the closed shell, and so takes its place. No state with opposed spins and no net moment was sought.", "At a charge of +1 the defect can capture an electron from the conduction-band bottom, which frees 2.20 eV. The atoms then move, by 2.6 amu^½ Å in mass-weighted distance, and give 0.77 eV to phonons, so the emission peaks at 1.44 eV. Of that relaxation, 0.39 eV is the correction for the cell's size, mostly for the ions' polarisation beyond it. The motion and its forces are only those within the cell. By the forces that set off that motion, the phonons' mean energy is 66 meV, and so the Huang–Rhys factor is 12. That makes the band 0.53 eV wide at half its height in the cold, and 0.57 eV at 300 K. The two states' parabolas cross 0.67 eV up, which is the classical barrier to capture without light. Any error in HSE06's gap passes into these energies. Stiff modes rule the phonons' mean energy, so the Huang–Rhys factor is a lower bound. This isn't the light of a transition within Mo's own d or f shells, which wasn't calculated. The electron is taken from its band's edge, though by this method it first traps itself in this crystal, by 0.31 eV, which would lower the zero-phonon line by as much. In our tests in GaN, this method's emission peaks were 0.15 to 0.9 eV too low.", "O₂ is taken as no richer than at 1000 K and 1 bar, and all else is at 0 K. With the Fermi level less than 0.48 eV above the valence-band top its energy is below zero, so it would form until it had pushed the Fermi level back.", "Each charge's spin was chosen at a k-point that splits degenerate levels, and in PBEsol unless another came close there or a triplet was run as above, so a higher one may be the true one. Only the nearest neighbours are listed, so longer bonds may be left out. In such a compound of Pb, HSE06's gap may be too wide as well as too narrow, and the levels' depths err with it. The edges' error also passes into the formation energies of charged states, and of those with a shallow or localised carrier."], "on_the_method": {"known_error": "Twenty donors' levels were 0.15 eV from measured ones on average, but the seven deeper than 0.1 eV were 0.4 off and the worst 1.4; formation energies were 0.5 eV off for Schottky and Frenkel pairs, nearly all in halides, and a like calculation of neutral oxygen vacancies was 0.8 eV off."}}, "run_times": {"this_property": ["Our DFT code, r²SCAN single point (9 atoms, 81 k-points): 6 s on 4 vCPUs (Intel Xeon).", "Our DFT code, HSE06 single point with band energies (9 atoms, 4×4×4 k-mesh, bands at 1 k-point): 9 s on 16 vCPUs (Intel Xeon).", "Our DFT code, r²SCAN single point with band energies (9 atoms, 6×6×6 k-mesh, bands at 4 k-points): 6 s on 4 vCPUs (Intel Xeon).", "Our DFT code, r²SCAN DFPT Γ-point phonons, permittivity and Born charges with their ground state (9 atoms, 81 k-points, further k-points of its own for the field's response): 8 s on 16 vCPUs (AMD EPYC).", "pydefect, finite-size charge corrections, 11 runs: 2 to 4 s each on 4 vCPUs, summing to 36 s.", "Our DFT code, r²SCAN relaxation of a supercell's atoms, to compare its spins, 2 runs (72 atoms, 1 k-point): 2.5 min (5 steps) and 8.7 min (spin-polarised, 8 steps) on 4 vCPUs (Intel Xeon).", "Its runs, timed or not, include those on the perfect crystal, and any on an element, but not those behind its hull of competing phases."]}}